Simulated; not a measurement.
{"material": "amorphous SiO₂/largely crystalline HfO₂ with an oxide layer of 75% Te and 25% Dy", "family": "dipole layers between amorphous silica and largely crystalline hafnia", "design": {"dopant": "Te", "codopant": "Dy", "share": 25}, "added_cations_1e14_per_cm2": {"Dy": 1.81, "Te": 5.44}, "method": "Learned potentials made this structure. NEP89 quenched the two films, and PET-MAD relaxed them, and then, with every mass set to 25 u, melted the middle of the stack at 5000 K, held it at 3200 K for 4.5 ps, cooled it to 1400 K in 9 ps and then to 100 K, and relaxed it. r²SCAN in our DFT code at 500 eV (PAW, Γ point, dipole correction) then relaxed it for up to 12 steps, towards 0.12 eV/Å. Atoms tagged 0 stayed where the potentials put them, and those tagged 2 moved as one body. The undoped stacks' and crystalline oxides' values were calculated beforehand in our DFT code, with the same PAW files. A threshold shift is the vacuum step of a blank, which is the same stack with a layer of HfO₂, less this stack's. The learned potential is poor for open 4f shells, so it melted Y in place of Dy, and only the DFT relaxation tells the two apart. There Dy is trivalent, with its 4f electrons held in the core, so their levels are left out of the gap.", "check_against_measurements": "This method missed its check: for six elements, differences between mean shifts were 0.32 V off, where 0.25 was allowed and predicting no change gives 0.44. That supports a large change's direction, and not its size. The other quantities are unchecked. Measured with Dy alone, in other stacks: about −0.25 V from a 1 nm cap, of which an unknown share reached the interface (Van Elshocht et al., Journal of Vacuum Science and Technology B 27, 209, 2009). No measured shift was compared for Te.", "limits": "There is no silicon channel, gate metal or fixed charge, and the layer was put at the interface by hand. The potentials have no explicit long-range electrostatics. PET-MAD's energies favour large dipoles more than r²SCAN's do, so it probably exaggerates differences between layers. The slab's free faces can set its gap. The melt's height is fixed by an assumed volume for each oxide, which the added thickness mostly repeats.", "note": "This is one small glass. Its step scatters from glass to glass by 0.6 to 1.2 V, depending on the layer, so only the mean of many is a prediction. A state's shares are as our DFT code divides it among the atoms, and another division would give other shares.", "caution": "Some of these results are doubtful; see the notes after them.", "zero_of_the_shifts": "The blank only adds HfO₂ to HfO₂, which should shift nothing, yet its vacuum step lies 0.26 ± 0.05 V from that of the stack with no layer, for an unknown cause. So the zero of these shifts is unsure by about that much, and those from the blank were mostly more negative than the measured ones.", "threshold_shift_of_all_cells_V": {"mean": -0.775, "standard_error": 0.076, "cells": 127, "mean_from_the_stack_with_no_layer": -0.503}, "r2SCAN": {"vacuum_step_hafnia_less_silica_eV": -0.239, "slab_gap_eV": 2.901, "highest_filled_state_shares": {"O": 0.92, "Si": 0.0, "Hf": 0.05, "Te": 0.03, "Dy": 0.0}, "lowest_empty_state_shares": {"O": 0.48, "Si": 0.0, "Hf": 0.09, "Te": 0.43, "Dy": 0.0}, "threshold_shift_V": -1.421, "largest_force_left_eV_per_angstrom": 0.189, "dopants": {"Dy": {"effective_coordination_number": 5.6, "oxygen_bond_angstrom": 2.254, "share_of_its_oxygens_on_Si": 0.33, "share_of_its_oxygens_on_Hf": 0.42}, "Te": {"effective_coordination_number": 3.05, "oxygen_bond_angstrom": 1.899, "share_of_its_oxygens_on_Si": 0.2, "share_of_its_oxygens_on_Hf": 0.65}}, "Si_O_Si_bridges": 44, "oxygens_on_one_Si": 8, "O_O_bonds": 0}, "structure_from_the_learned_potentials": {"cell_angstrom": [10.5, 10.5, 30.0], "elements": "O O O O O O Si O O O O Si O Si O O O O O O Si Si O O O Si O O Si Si O O Si O O O Si Si O O O Si O Si O Si O O O O O Si Si Si O O Si Si O Si O Si O Si O O O Si O O O Si O Hf Hf O O Hf O Hf Hf O O Hf O O Hf O O O O O Hf Hf Hf O O O O O O Hf O Hf O O O Hf O Hf O Hf Hf Hf O O Hf O O O O O O Hf O O O O O O O O Hf O O O Hf Hf O O Hf Hf O O O Te O O O O O Te O Te O O Te Te Dy O Te O O O Dy O O", "tags": "01110010100100101010101110010100001011001011010001100111001001001101110112221122112222222111111122212222122211122111112121111222112112212122211111111111111111111111111", "positions_angstrom": [[5.513, 0.102, 5.625], [9.39, 0.834, 9.911], [0.117, 8.298, 19.831], [6.605, 6.04, 9.294], [1.048, 9.253, 6.388], [4.401, 6.578, 8.513], [3.909, 3.209, 10.357], [0.268, 1.223, 5.583], [7.661, 9.68, 18.349], [9.171, 1.807, 7.57], [7.974, 6.078, 5.455], [7.121, 1.767, 13.515], [6.774, 4.021, 6.434], [9.333, 6.546, 8.197], [8.555, 9.408, 11.523], [2.059, 8.61, 8.702], [1.336, 10.021, 10.97], [5.366, 3.629, 8.515], [9.314, 6.354, 9.813], [2.837, 3.448, 9.075], [5.614, 7.356, 9.276], [8.251, 4.642, 6.234], [0.314, 4.586, 10.861], [7.872, 4.057, 10.087], [5.108, 4.276, 10.778], [6.03, 10.327, 8.639], [4.247, 4.987, 6.471], [6.738, 0.192, 10.04], [10.263, 1.562, 8.722], [2.126, 8.79, 10.289], [8.074, 7.434, 7.642], [4.642, 2.486, 6.216], [9.298, 1.867, 5.95], [9.106, 3.44, 5.512], [0.538, 1.469, 12.602], [2.879, 0.58, 6.124], [8.155, 0.355, 10.872], [4.644, 8.658, 11.717], [4.71, 0.629, 8.098], [7.489, 8.835, 5.528], [2.581, 5.294, 13.134], [4.408, 0.924, 6.508], [5.688, 7.725, 10.878], [4.553, 1.01, 12.24], [7.22, 0.104, 7.585], [8.684, 4.47, 13.73], [5.75, 8.758, 8.402], [9.016, 5.047, 7.623], [2.831, 7.26, 6.568], [3.019, 0.886, 12.708], [3.681, 9.149, 10.526], [1.318, 0.357, 6.504], [1.547, 7.996, 7.294], [1.466, 3.658, 10.078], [9.642, 8.094, 13.831], [8.737, 5.182, 12.23], [7.268, 7.373, 6.209], [4.265, 6.544, 6.891], [7.814, 1.352, 12.088], [5.257, 3.793, 6.903], [1.049, 0.831, 8.041], [6.315, 4.484, 9.666], [5.643, 7.14, 6.249], [7.098, 10.354, 5.973], [4.477, 1.748, 10.764], [5.256, 10.034, 12.279], [0.276, 7.023, 7.577], [1.5, 0.22, 12.474], [2.503, 3.356, 11.339], [0.344, 2.932, 9.227], [8.124, 0.929, 5.311], [9.172, 4.966, 10.686], [9.169, 10.296, 21.071], [0.396, 2.068, 24.258], [0.396, 7.322, 24.256], [5.649, 3.221, 24.679], [0.581, 2.455, 20.376], [1.73, 5.912, 16.87], [9.15, 8.472, 24.681], [9.147, 9.907, 23.152], [8.998, 8.211, 18.534], [10.296, 6.198, 16.262], [2.141, 8.47, 24.682], [7.396, 7.324, 24.261], [7.396, 0.818, 22.671], [3.895, 0.818, 22.669], [2.146, 4.656, 23.159], [5.647, 8.472, 24.689], [9.147, 6.03, 24.63], [1.808, 6.692, 18.659], [5.71, 1.309, 18.907], [4.975, 2.881, 16.953], [4.492, 0.802, 17.392], [0.411, 8.796, 15.209], [4.204, 0.88, 20.566], [9.35, 6.213, 18.963], [7.4, 3.544, 22.865], [3.896, 6.069, 22.674], [0.399, 6.061, 22.677], [7.687, 7.122, 17.032], [0.398, 3.535, 22.867], [3.896, 7.32, 24.26], [5.643, 0.78, 24.626], [2.145, 9.905, 23.151], [1.96, 4.871, 20.882], [0.396, 8.785, 22.858], [2.149, 6.028, 24.631], [5.648, 4.661, 23.155], [1.87, 7.542, 15.635], [5.904, 9.08, 19.159], [10.139, 4.02, 14.166], [5.646, 9.909, 23.157], [9.15, 4.659, 23.158], [7.577, 5.725, 20.357], [8.086, 5.623, 14.747], [9.318, 5.094, 21.113], [3.789, 6.047, 20.535], [7.245, 7.618, 19.79], [2.144, 3.217, 24.687], [6.95, 8.586, 13.987], [3.897, 3.543, 22.87], [2.882, 3.135, 15.006], [2.178, 10.228, 20.927], [2.002, 3.486, 19.325], [5.558, 9.925, 20.951], [9.145, 0.778, 24.625], [3.897, 8.792, 22.872], [0.396, 0.811, 22.673], [3.913, 7.767, 12.867], [3.106, 1.873, 18.978], [7.395, 6.07, 22.677], [5.066, 2.591, 20.924], [2.373, 8.616, 19.399], [9.147, 3.22, 24.684], [5.644, 6.03, 24.629], [5.631, 5.205, 20.948], [7.397, 2.074, 24.254], [0.422, 6.372, 20.513], [7.395, 8.792, 22.87], [2.145, 0.775, 24.623], [3.895, 2.07, 24.255], [5.479, 3.371, 19.191], [3.806, 4.543, 19.118], [1.421, 9.516, 13.538], [1.831, 7.352, 11.03], [8.124, 7.942, 12.735], [3.897, 9.981, 18.917], [0.278, 0.361, 15.534], [1.374, 9.647, 17.853], [1.222, 4.096, 17.677], [7.565, 3.31, 13.745], [4.449, 3.998, 15.442], [9.521, 8.859, 16.681], [8.591, 5.525, 16.681], [7.144, 4.369, 18.962], [4.343, 7.595, 19.406], [2.1, 7.06, 12.989], [1.17, 0.868, 17.075], [7.449, 9.538, 15.955], [2.237, 7.412, 21.023], [0.252, 0.566, 20.458], [3.64, 5.404, 16.358], [5.473, 1.886, 13.245], [2.847, 0.76, 16.261], [1.449, 3.256, 13.387], [5.515, 9.691, 16.97], [7.404, 0.853, 14.787]]}, "structure_after_r2SCAN": {"cell_angstrom": [10.5, 10.5, 30.0], "elements": "O O O O O O Si O O O O Si O Si O O O O O O Si Si O O O Si O O Si Si O O Si O O O Si Si O O O Si O Si O Si O O O O O Si Si Si O O Si Si O Si O Si O Si O O O Si O O O Si O Hf Hf O O Hf O Hf Hf O O Hf O O Hf O O O O O Hf Hf Hf O O O O O O Hf O Hf O O O Hf O Hf O Hf Hf Hf O O Hf O O O O O O Hf O O O O O O O O Hf O O O Hf Hf O O Hf Hf O O O Te O O O O O Te O Te O O Te Te Dy O Te O O O Dy O O", "tags": "01110010100100101010101110010100001011001011010001100111001001001101110112221122112222222111111122212222122211122111112121111222112112212122211111111111111111111111111", "positions_angstrom": [[5.513, 0.102, 5.625], [9.368, 0.826, 9.88], [0.212, 9.171, 19.69], [6.608, 6.094, 9.306], [1.048, 9.253, 6.388], [4.401, 6.578, 8.513], [3.939, 3.334, 10.326], [0.268, 1.223, 5.583], [7.733, 10.482, 18.116], [9.171, 1.807, 7.57], [7.974, 6.078, 5.455], [7.138, 2.069, 13.372], [6.774, 4.021, 6.434], [9.333, 6.546, 8.197], [8.418, 9.578, 11.594], [2.059, 8.61, 8.702], [1.452, 10.398, 10.709], [5.366, 3.629, 8.515], [9.322, 6.408, 9.804], [2.837, 3.448, 9.075], [5.583, 7.38, 9.308], [8.251, 4.642, 6.234], [0.327, 4.636, 10.837], [7.899, 4.124, 10.104], [5.149, 4.37, 10.768], [6.03, 10.327, 8.639], [4.247, 4.987, 6.471], [6.701, 0.273, 10.024], [10.263, 1.562, 8.722], [2.126, 9.019, 10.227], [8.074, 7.434, 7.642], [4.642, 2.486, 6.216], [9.298, 1.867, 5.95], [9.106, 3.44, 5.512], [0.668, 1.974, 12.142], [2.879, 0.58, 6.124], [8.105, 0.49, 10.851], [4.611, 8.795, 11.719], [4.71, 0.629, 8.098], [7.489, 8.835, 5.528], [2.318, 5.686, 13.099], [4.408, 0.924, 6.508], [5.619, 7.771, 10.916], [4.541, 1.176, 12.207], [7.22, 0.104, 7.585], [8.706, 4.733, 13.762], [5.75, 8.758, 8.402], [9.016, 5.047, 7.623], [2.831, 7.26, 6.568], [3.007, 1.055, 12.699], [3.7, 9.246, 10.467], [1.318, 0.357, 6.504], [1.547, 7.996, 7.294], [1.471, 3.647, 10.124], [9.217, 8.891, 14.186], [8.808, 5.36, 12.227], [7.268, 7.373, 6.209], [4.265, 6.544, 6.891], [7.819, 1.642, 11.943], [5.257, 3.793, 6.903], [1.049, 0.831, 8.041], [6.349, 4.529, 9.662], [5.643, 7.14, 6.249], [7.098, 10.354, 5.973], [4.459, 1.854, 10.715], [5.218, 10.196, 12.227], [0.276, 7.023, 7.577], [1.475, 0.608, 12.203], [2.61, 3.643, 11.347], [0.357, 2.921, 9.25], [8.124, 0.929, 5.311], [9.201, 5.04, 10.7], [9.303, 11.273, 20.844], [0.518, 3.061, 24.052], [0.518, 8.316, 24.051], [5.771, 4.214, 24.474], [0.742, 3.405, 20.155], [1.962, 6.771, 16.669], [9.272, 9.466, 24.475], [9.269, 10.901, 22.947], [9.107, 9.08, 18.428], [10.519, 7.038, 15.972], [2.263, 9.464, 24.477], [7.518, 8.317, 24.056], [7.518, 1.812, 22.466], [4.017, 1.812, 22.464], [2.268, 5.65, 22.954], [5.768, 9.465, 24.483], [9.268, 7.023, 24.424], [1.999, 7.613, 18.429], [5.827, 2.16, 18.676], [5.186, 3.697, 16.649], [4.673, 1.604, 17.132], [0.436, 9.47, 15.116], [4.301, 1.812, 20.344], [9.58, 7.05, 18.654], [7.522, 4.538, 22.659], [4.018, 7.063, 22.469], [0.521, 7.055, 22.471], [7.904, 7.798, 16.818], [0.52, 4.529, 22.662], [4.018, 8.314, 24.055], [5.765, 1.774, 24.421], [2.267, 10.899, 22.946], [2.109, 5.788, 20.657], [0.518, 9.779, 22.652], [2.271, 7.022, 24.425], [5.77, 5.654, 22.95], [2.07, 8.363, 15.406], [6.002, 9.983, 18.99], [10.123, 4.184, 14.23], [5.768, 10.902, 22.952], [9.272, 5.652, 22.953], [7.64, 6.604, 20.198], [8.223, 5.985, 14.712], [9.427, 6.06, 20.897], [3.917, 6.956, 20.328], [7.369, 8.467, 19.589], [2.266, 4.211, 24.482], [6.629, 8.696, 13.882], [4.019, 4.537, 22.665], [3.23, 3.641, 14.658], [2.273, 11.198, 20.711], [2.171, 4.396, 19.08], [5.677, 10.889, 20.758], [9.267, 1.771, 24.419], [4.019, 9.785, 22.666], [0.518, 1.805, 22.468], [3.73, 8.034, 12.858], [3.238, 2.788, 18.68], [7.517, 7.064, 22.471], [5.048, 3.585, 20.591], [2.519, 9.515, 19.214], [9.268, 4.213, 24.479], [5.766, 7.023, 24.424], [5.74, 6.165, 20.791], [7.518, 3.068, 24.048], [0.567, 7.266, 20.329], [7.517, 9.786, 22.665], [2.267, 1.769, 24.418], [4.017, 3.064, 24.05], [5.576, 4.231, 18.837], [3.949, 5.49, 18.835], [1.055, 9.924, 13.204], [1.643, 7.7, 11.063], [8.069, 8.181, 12.887], [4.004, 10.897, 18.725], [0.572, 1.053, 15.217], [1.517, 10.402, 17.604], [1.333, 4.995, 17.46], [7.516, 3.625, 13.684], [4.641, 4.714, 15.082], [9.668, 9.744, 16.644], [8.931, 6.243, 16.668], [7.241, 5.257, 18.771], [4.476, 8.51, 19.225], [1.891, 7.452, 12.983], [1.282, 1.604, 16.842], [7.485, 9.862, 15.757], [2.369, 8.324, 20.822], [0.383, 1.54, 20.252], [3.726, 6.066, 15.967], [5.489, 2.095, 13.149], [2.977, 1.535, 16.109], [1.481, 3.608, 13.366], [5.594, 10.415, 16.807], [7.508, 1.133, 14.589]]}, "notes_on_the_results": {"known_limit": "Where our DFT code holds a lanthanide's 4f shell in the core, it uses pslibrary's PAW files with an added f projector. That projector was set by agreement with VASP, so a repeat in VASP isn't wholly independent. "}, "run_times": ["melt and quench of 2 cells with the learned potential PET-MAD, 64 runs (167 atoms): 2,079 to 9,464 s each on 4 vCPUs (AMD EPYC, Intel Xeon).", "r²SCAN relaxation in our DFT code, 127 runs (167 atoms): 166 to 764 s each on 16 vCPUs (AMD EPYC, Intel Xeon).", "HSE06 single point in our DFT code, 4 runs (167 atoms): 463 to 773 s each on 16 vCPUs (AMD EPYC)."]}